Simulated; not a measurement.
{"series": "Defects on N's site in AlN, at a charge of +1, as scatterers of heat", "what_changes": "the guest", "about": "These values are gathered from the members' own records, and the series may have further members that aren't given here. A pair of members is compared in the methods that have both. The methods disagree on it if two put it in opposite orders, each by more than any stated margin, and it's otherwise too close to tell if one is within that margin. Signs are counted likewise. A percentage is null where the mean size is within the margin. Agreement between methods doesn't show that they're right.", "quantities": [{"quantity": "the thermal resistivity that 1e20 defects per cm³ add at 300 K, in m K/kW", "methods_and_checks": ["Each value is from VASP's force constants in that method, our T-matrix for one defect, and phono3py's Boltzmann equation, with our own sum over the three lowest branches. HSE06 and PBEsol take part of their force constants from r²SCAN, so the three aren't independent. Scattering by free carriers is left out, and for dopants that give them the measured added resistivity is typically four times r²SCAN's. For other impurities r²SCAN's is typically off by a factor of 1.6, either way. Both missed our pass mark of 1.5. Defects nearly always lower the conductivity, so the tally of signs says little here."], "members": [{"member": "a vacancy", "r²SCAN": 2.66, "HSE06": 2.64, "PBEsol": 2.92}, {"member": "O", "r²SCAN": 0.463, "HSE06": 0.476, "PBEsol": 0.499}, {"member": "Si", "r²SCAN": 8.33, "PBEsol": 11.2}, {"member": "P", "r²SCAN": 6.38, "HSE06": 5.36}, {"member": "S", "r²SCAN": 2.31, "HSE06": 2.36, "PBEsol": 2.71}, {"member": "As", "r²SCAN": 7.47, "PBEsol": 9.28}, {"member": "Se", "r²SCAN": 4.92, "HSE06": 4.97, "PBEsol": 5.51}], "agreement": {"all methods": {"on_each_member's_sign": {"agree": 7, "disagree": 0}, "on_each_pair's_order": {"agree": 19, "disagree": 0}}, "PBEsol against r²SCAN": {"on_each_member's_sign": {"agree": 6, "disagree": 0}, "on_each_pair's_order": {"agree": 15, "disagree": 0}, "mean_difference": 0.994, "mean_absolute_difference_as_percent_of_the_mean_size": 22.8, "mean_absolute_difference_in_changes_between_members_as_percent_of_their_mean_size": 33.3}, "HSE06 against r²SCAN": {"on_each_member's_sign": {"agree": 5, "disagree": 0}, "on_each_pair's_order": {"agree": 10, "disagree": 0}, "mean_difference": -0.185, "mean_absolute_difference_as_percent_of_the_mean_size": 6.9, "mean_absolute_difference_in_changes_between_members_as_percent_of_their_mean_size": 15.3}}}, {"quantity": "the fall in the conductivity, as a mean over directions, at 300 K with 1e20 defects per cm³, in per cent", "methods_and_checks": ["Each value is from VASP's force constants in that method, our T-matrix for one defect, and phono3py's Boltzmann equation, with our own sum over the three lowest branches. HSE06 and PBEsol take part of their force constants from r²SCAN, so the three aren't independent. Scattering by free carriers is left out, and for dopants that give them the measured added resistivity is typically four times r²SCAN's. For other impurities r²SCAN's is typically off by a factor of 1.6, either way. Both missed our pass mark of 1.5. Defects nearly always lower the conductivity, so the tally of signs says little here."], "members": [{"member": "a vacancy", "r²SCAN": 47.4, "HSE06": 46.9, "PBEsol": 47.4}, {"member": "O", "r²SCAN": 13.6, "HSE06": 13.7, "PBEsol": 13.3}, {"member": "Si", "r²SCAN": 73.9, "PBEsol": 77.5}, {"member": "P", "r²SCAN": 68.4, "HSE06": 64.2}, {"member": "S", "r²SCAN": 43.9, "HSE06": 44.1, "PBEsol": 45.5}, {"member": "As", "r²SCAN": 71.7, "PBEsol": 74.1}, {"member": "Se", "r²SCAN": 62.5, "HSE06": 62.4, "PBEsol": 62.9}], "agreement": {"margin": 1.0, "all methods": {"on_each_member's_sign": {"agree": 7, "disagree": 0}, "on_each_pair's_order": {"agree": 19, "disagree": 0}}, "PBEsol against r²SCAN": {"on_each_member's_sign": {"agree": 6, "disagree": 0}, "on_each_pair's_order": {"agree": 15, "disagree": 0}, "mean_difference": 1.28, "mean_absolute_difference_as_percent_of_the_mean_size": 2.7, "mean_absolute_difference_in_changes_between_members_as_percent_of_their_mean_size": 7.0}, "HSE06 against r²SCAN": {"on_each_member's_sign": {"agree": 5, "disagree": 0}, "on_each_pair's_order": {"agree": 10, "disagree": 0}, "mean_difference": -0.9, "mean_absolute_difference_as_percent_of_the_mean_size": 2.2, "mean_absolute_difference_in_changes_between_members_as_percent_of_their_mean_size": 7.3}}}, {"quantity": "the guest's mean stiffness against being moved alone, as a change in per cent from that of the atom that it replaces", "methods_and_checks": ["Each value is from VASP's force constants in that method, our T-matrix for one defect, and phono3py's Boltzmann equation, with our own sum over the three lowest branches. HSE06 and PBEsol take part of their force constants from r²SCAN, so the three aren't independent. Scattering by free carriers is left out, and for dopants that give them the measured added resistivity is typically four times r²SCAN's. For other impurities r²SCAN's is typically off by a factor of 1.6, either way. Both missed our pass mark of 1.5."], "members": [{"member": "O", "r²SCAN": -41.0, "HSE06": -41.0, "PBEsol": -41.0}, {"member": "Si", "r²SCAN": -35.0, "PBEsol": -36.0}, {"member": "P", "r²SCAN": -20.0, "HSE06": -20.0}, {"member": "S", "r²SCAN": -15.0, "HSE06": -15.0, "PBEsol": -16.0}, {"member": "As", "r²SCAN": -19.0, "PBEsol": -18.0}, {"member": "Se", "r²SCAN": -11.0, "HSE06": -12.0, "PBEsol": -13.0}], "agreement": {"margin": 2.0, "all methods": {"on_each_member's_sign": {"agree": 6, "disagree": 0}, "on_each_pair's_order": {"agree": 12, "disagree": 0, "too_close_to_tell": 1}}, "PBEsol against r²SCAN": {"on_each_member's_sign": {"agree": 5, "disagree": 0}, "on_each_pair's_order": {"agree": 9, "disagree": 0, "too_close_to_tell": 1}, "mean_difference": -0.6, "mean_absolute_difference_as_percent_of_the_mean_size": 4.1, "mean_absolute_difference_in_changes_between_members_as_percent_of_their_mean_size": 8.8}, "HSE06 against r²SCAN": {"on_each_member's_sign": {"agree": 4, "disagree": 0}, "on_each_pair's_order": {"agree": 6, "disagree": 0}, "mean_difference": -0.25, "mean_absolute_difference_as_percent_of_the_mean_size": 1.1, "mean_absolute_difference_in_changes_between_members_as_percent_of_their_mean_size": 3.2}}}]}